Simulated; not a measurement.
{"formula": "Zr2FeGa3", "space_group": "Cm", "property": "relaxed structure and formation energy", "method": {"name": "r²SCAN", "program": "dft", "known_error": "On magnetic metals in our tests, it missed measured formation enthalpies by 0.08 eV per atom and volumes by 2% on average. Its competing phases and elements may have used any of our builds. Put on one zero, their energies agreed within 0.13 meV per atom in nine of ten, but about one magnetic run in fifty ended in another state."}, "notes": ["A learned potential took the relaxation's first steps, and DFT finished it. No distortion of lower symmetry was looked for, except any that an order of spins or orbitals brings, so the crystal may be unstable against one.", "The hull is built from a list of measured and predicted phases of these elements, in the same method. Most of those were relaxed by a learned potential and then loosely by DFT, which in a few left the potential's cell as it was.", "In our tests the cohesive energies of 22 transition metals missed by 0.4 eV per atom on average, and a compound carries its elements' errors in proportion.", "The states at the Fermi level are averaged over about 0.1 eV.", "A label such as Zr1 counts that element's sites, in the structure's order.", "The formation energy is relative to ω-Zr (lower in r²SCAN than its usual form), ferromagnetic bcc Fe and α-Ga.", "Our list of phases has no other structure of this formula, so none was compared.", "r²SCAN puts the magnetic metals Cr, Fe and Co too low in energy beside many of their compounds, so one that has been made can seem unstable, most of all where that element is among its competing phases. In our tests, the formation energies of CoSb, Co₂P, Zr₂Co, HfCo₂, FeGe, FeSi and Cr₃Si lay about 0.1 to 0.2 eV per atom above measured ones, but those of Pt's alloys with Cr or Fe (CrPt₃, FePt, FePt₃ and Fe₃Pt) lay about as far below.", "r²SCAN can give a metal moments that are too large, or that the real one lacks, and can choose the wrong order."], "caution": "Some of these results are doubtful; see the notes after them.", "structure": {"cell": {"a": 9.947, "b": 4.204, "c": 6.588, "beta": 131.97}, "sites": [["Zr", "2a", 0, 0, 0], ["Zr", "2a", 0.0635, 0, 0.5617], ["Fe", "2a", 0.363, 0, 0.5407], ["Ga", "2a", 0.3671, 0, 0.1532], ["Ga", "2a", 0.6826, 0, 0.9538], ["Ga", "2a", 0.7043, 0, 0.4224]], "relaxed_in": "r²SCAN", "before_relaxation": {"source": "a calculated one from the Alexandria database", "space_group": "Cm", "cell": {"a": 9.921, "b": 4.124, "c": 6.581, "beta": 130.69}, "sites": [["Zr", "2a", 0, 0, 0], ["Zr", "2a", 0.1174, 0, 0.6204], ["Fe", "2a", 0.3878, 0, 0.6337], ["Ga", "2a", 0.3892, 0, 0.2386], ["Ga", "2a", 0.7051, 0, 0.9853], ["Ga", "2a", 0.7278, 0, 0.4309]]}}, "values": {"formation_energy_eV_per_atom": -0.494, "energy_above_hull_meV_per_atom": 78, "cohesive_energy_eV_per_atom": 4.59, "band_gap_eV": 0.0, "states_at_fermi_level_per_eV_per_atom": 0.39, "unenhanced_sommerfeld_coefficient_mJ_per_K2_per_mol_of_atoms": 0.92, "density_g_per_cm3": 7.26, "volume_Å3_per_atom": 17.07, "magnetic_order": "antiferromagnetic", "kind_of_order_is_decided_in_this_method": true, "net_moment_μB_per_formula_unit": 0.0, "dimensions_of_bonding": 3, "is_polar": true, "nearest_neighbours_Å": {"Fe–Ga": 2.42, "Ga–Ga": 2.51, "Zr–Fe": 2.84, "Zr–Ga": 2.86}, "neighbours": {"Zr1": "9 Ga at 2.86 to 3.07 Å, 3 Fe (1 at 2.92 and 2 at 3.15 Å) and 2 Zr at 3.31 and 3.34 Å", "Zr2": "3 Fe (2 at 2.84 and 1 at 3.07 Å), 9 Ga at 2.90 to 3.18 Å and 2 Zr at 3.31 and 3.34 Å", "Fe": "4 Ga (2 at 2.42, 1 at 2.44 and 1 at 2.58 Å) and 6 Zr at 2.84 to 3.15 Å", "Ga1": "3 Ga (2 at 2.51 and 1 at 2.54 Å), 1 Fe at 2.58 Å and 6 Zr at 2.91 to 3.07 Å", "Ga2": "1 Fe at 2.44 Å, 3 Ga (2 at 2.51 and 1 at 2.95 Å) and 6 Zr at 2.90 to 3.18 Å", "Ga3": "2 Fe at 2.42 Å, 2 Ga at 2.54 and 2.95 Å and 6 Zr at 2.86 to 3.04 Å"}, "lowest_mixture_of_other_formulas": [{"formula": "Zr2Ga3", "space_group": "Fdd2", "share_of_atoms": 0.667, "formation_energy_eV_per_atom": -0.686, "structure_is_from": "the Materials Project"}, {"formula": "Fe5Ga", "space_group": "C2/m", "share_of_atoms": 0.2, "formation_energy_eV_per_atom": -0.09, "structure_is_by_analogy": true}, {"formula": "ZrGa", "space_group": "I4_1/amd", "share_of_atoms": 0.133, "formation_energy_eV_per_atom": -0.724, "structure_is_from": "the Materials Project"}], "energy_above_that_mixture_meV_per_atom": 78}, "notes_on_the_results": {"notes": ["The crystal's relaxation moved far from the starting structure.", "In its magnetic order, a distortion shifts atoms by up to 0.02 Å, which is averaged out in the structure that is given."]}, "run_times": {"relaxation_and_ground_state": ["The learned potential PET-OMat, first guess at the structure, which DFT may not use (6 atoms): 7 s on 4 vCPUs (AMD EPYC).", "r²SCAN single point, 8 runs (6 atoms): from 19 s (96 k-points, spin-polarised) to 50 s (480 k-points, spin-polarised, light settings) on 4 vCPUs (Intel Xeon), summing to 5.3 min.", "r²SCAN single point, 15 runs (spin-polarised): from 16 s (12 atoms, 240 k-points, light settings) to 1.9 min (12 atoms, 486 k-points) on 16 vCPUs (Intel Xeon), summing to 8.6 min.", "r²SCAN relaxation, 4 runs (spin-polarised): from 29 s (6 atoms, 360 k-points, 5 steps) to 63 s (12 atoms, 216 k-points, 6 steps) on 16 vCPUs (Intel Xeon), summing to 3.3 min.", "r²SCAN single point with band energies (12 atoms, 486 k-points, bands at 562 k-points, spin-polarised): 3.2 min on 16 vCPUs (Intel Xeon).", "Together these used 4.4 vCPU-hours."]}}